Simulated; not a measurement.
{"formula": "K2HfF6", "space_group": "C2/c", "property": "band gap under pressure", "method": {"name": "r²SCAN, from cells of slightly less and more volume with the shape and atoms relaxed, at 0 K", "program": "dft", "known_error": "In our tests of r²SCAN on nine mostly stiff crystals without moments, the gap's dE/d ln V was on average 1.0 eV from the measured one and its dE/dP 7 meV per GPa, though a soft crystal's error per GPa can be many times that."}, "notes": ["The slopes leave out spin–orbit coupling, which can change them.", "The remaining notes are on the crystal's structure and ground state.", "The gap of a halide in r²SCAN is typically 25 to 35% too narrow, by our tests."], "caution": "Some of these results are doubtful; see the notes after them.", "structure": {"cell": {"a": 6.552, "b": 11.387, "c": 6.87, "beta": 90.95}, "sites": [["K", "8f", 0.021, 0.1561, 0.0024], ["Hf", "4e", 0, 0.4516, 0.25], ["F", "8f", 0.0337, 0.4011, 0.954], ["F", "8f", 0.1899, 0.3062, 0.2766], ["F", "8f", 0.2095, 0.0132, 0.2801]], "relaxed_in": "r²SCAN", "starting_structure": "a calculated one from the Materials Project"}, "values": {"gap_slope_with_pressure_meV_per_GPa": 12.4, "gap_slope_with_log_volume_eV": -0.59, "least_direct_gap_slope_with_log_volume_eV": -0.46, "hydrostatic_bulk_modulus_GPa": 47.4}, "ground_state": {"method": "r²SCAN", "program": "dft", "energy_above_hull_meV_per_atom": 0, "band_gap_eV": 7.18, "band_gap_with_spin_orbit_eV": 7.17, "magnetic_order": "none"}, "notes_on_the_results": {"notes": ["With 2% less and more volume (steps of 0.02 in ln V), and the shape and atoms relaxed, the pressure changes by +1.00 and −0.90 GPa, which is a bulk modulus of 47.4 GPa. Each 1% of volume changes a by 0.27%, b by 0.49% and c by 0.24%, and the angles too.", "The r²SCAN gap changes by +15 meV when squeezed and by −8 meV when stretched, so dE/d ln V is −0.59 eV and dE/dP is 12.4 meV per GPa. The two sides differ, so that slope is rough.", "The least direct gap changes by +13 meV when squeezed and by −6 meV when stretched, so its dE/d ln V is −0.46 eV and its dE/dP is 9.8 meV per GPa. The two sides differ, so that slope is rough.", "A slope of under 1 eV in the volume is within the method's error, so even its sign is unsure."]}, "run_times": {"this_property": ["r²SCAN relaxation in a fixed cell, 7 runs (18 atoms, 144 k-points): from 12 s (1 step) to 28 s (6 steps) on 16 vCPUs (AMD EPYC), summing to 2.5 min.", "r²SCAN single point with band energies, 3 runs (18 atoms, 36 k-points, bands at 53 k-points): 6 to 11 s each on 16 vCPUs (AMD EPYC), summing to 27 s.", "Together these used 48 vCPU-minutes."]}}